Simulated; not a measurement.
{"formula": "KMgTiBr6", "space_group": "Cc", "property": "magnetic ground state among collinear orders", "method": {"name": "r²SCAN+U+rVV10 (U = 1.4 eV on Ti)", "program": "dft", "known_error": "On oxides and halides with a U in our tests, it told rightly whether a magnet has a net moment or is an antiferromagnet in 158 of 184, missed measured ordered moments by 0.3 μB on average, and gave an order to 10 of 11 that really have none. Its competing phases and elements may have used any of our builds. Put on one zero, their energies agreed within 0.13 meV per atom in nine of ten, but about one magnetic run in fifty ended in another state."}, "notes": ["The moments are spins alone, and a site's is that within a sphere whose radius is about 0.4 of its atom's shortest bond.", "The crystal's structure is within 0.1 Å of space group P-31c.", "In our tests on five chlorides and bromides, the gap in r²SCAN with a U was up to 1.5 eV too narrow.", "A U can give moments to a compound with one d electron that really has none, as it does the metal SrVO₃, and VO₂, whose ions really pair.", "With a U, an order of the d orbitals can distort a crystal far more than it really does."], "caution": "Some of these results are doubtful; see the notes after them.", "values": {"magnetic_order": "ferromagnetic", "kind_of_order_is_decided_in_this_method": false, "net_moment_μB_per_formula_unit": 1.0, "magnetisation_T": 0.041, "site_moments_μB": {"Ti": 0.89}, "list_of_orders": [{"order": "spins opposed in 2/3 of the Ti–Ti pairs at 6.82 Å and none at 8.01 Å", "energy_meV_per_magnetic_atom": -0.1}, {"order": "spins opposed in 2/3 of the Ti–Ti pairs at 6.82 Å and half at 8.01 Å", "energy_meV_per_magnetic_atom": -0.1}, {"order": "spins opposed in 2/3 of the Ti–Ti pairs at 6.82 Å and all at 8.01 Å", "energy_meV_per_magnetic_atom": -0.1}, {"order": "parallel spins", "energy_meV_per_magnetic_atom": 0}]}, "structure": {"cell": {"a": 6.811, "b": 11.814, "c": 13.973, "beta": 90.1}, "sites": [["K", "4a", 0, 0.0006, 0], ["Mg", "4a", 0.0048, 0.3351, 0.75], ["Ti", "4a", 0.0006, 0.3329, 0.25], ["Br", "4a", 0.1285, 0.4969, 0.1406], ["Br", "4a", 0.1813, 0.1861, 0.1433], ["Br", "4a", 0.1918, 0.183, 0.6426], ["Br", "4a", 0.3122, 0.3157, 0.3569], ["Br", "4a", 0.3192, 0.3129, 0.8594], ["Br", "4a", 0.3703, 0.005, 0.8571]], "relaxed_in": "r²SCAN+U+rVV10 (U = 1.4 eV on Ti)", "starting_structure": "a calculated one from the Alexandria database"}, "ground_state": {"method": "r²SCAN+U+rVV10", "program": "dft", "energy_above_hull_meV_per_atom": 21}, "notes_on_the_results": {"notes": ["By their coarse meshes of k-points, the list's energies can be several meV off.", "The lowest orders that were compared lie within 1 meV per magnetic atom of each other, so in this method the crystal would order only below about 10 K, if at all, unless other pairs of spins couple more strongly.", "The crystal's relaxation began in space group P-31c with 18 atoms in the primitive cell, and didn't keep that symmetry.", "The magnetic order is undecided, since the lowest states are too close to rank with confidence. One of them has opposed spins and no net moment, and the values are for another.", "This is the lowest state found from 11 collinear starts. The list's distances and energies, per Ti, are from rougher runs with fewer k-points, on the structure relaxed from parallel spins. The differences below zero are too small for those runs to tell, and the lowest had no final run. In the rougher runs, an opposed order at −0.1 meV per Ti has a gap in r²SCAN+U+rVV10 that is 0.14 eV wider than parallel spins'. The list leaves out further states, from +0.1 up.", "The electrons with a U may settle in several states, and this is the lowest that a search found in this cell. The orbitals with a U have less symmetry than the starting structure, and the atoms were free to follow."]}}